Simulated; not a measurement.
{"material": "Fd-3m LaRu₂(100) on C2/m Ni₃Sn₄(100)", "family": "joints between two conductors", "design": {"substrate": "Ni3Sn4", "film": "LaRu2", "fit": 1}, "method": "One abrupt interface between two stoichiometric slabs in vacuum, at 0 K, with the film strained to the substrate. Indices are on the axes of each space group's standard setting. Each crystal was relaxed beforehand in r²SCAN+rVV10 in VASP. The learned potential PET-MAD ranked its faces and endings, and with D3 chose the arrangement, and but for magnetic metals and some other magnets set the film's thinning and inner displacements and each slab's far face, which DFT holds as they are. r²SCAN+rVV10 in our DFT code (PAW, 480 eV, dipole correction) relaxed up to 6 Å on each side of the interface, and the same atoms of each slab alone, for up to three pairs of endings. The values are those of the pair with the highest work of separation less the cost of its two cuts, which is the potential's less what the bare slabs gain in DFT. That pair's bare substrate is then looked up in a table, made once beforehand, of the slabs that this library's calculations relaxed for the same cut of that face. The lowest in the same cell and on the same k-mesh is taken, unless one on another mesh, or in a smaller cell that tiles this one, is clearly lower. Any with more paired anions is passed over. The table's slab is run as it stands, in this cell and on this k-mesh, and here it's 0.39 J/m² lower than the search's own. So the work of separation, the substrate's bare levels and the contact potential are that slab's. The bare film is the search's own, and may not be its lowest.", "check_against_measurements": {"summary": "The works were compared with published values for 30 pairs. The 6 pairs of solid elements, whose values rest on estimated surface energies, were 0.27 J/m² off (root mean square), but the 24 of a metal on a carbide, nitride or boride, mostly measured as liquid drops and then raised by 28% (the median by which the solid metals' calculated surface energies exceed their liquids' measured surface tensions), were 1.3 J/m² too high on average, and their differences hardly beat predicting none (1.15 against 1.26 J/m²). The work functions of 41 faces, nearly all of elements, were 0.31 eV off, and 0.11 eV too low on average. Works between other compounds, and the distance, are unchecked. About a fifth of the library was added after this comparison: most of its magnets, ordered alloys and semimetals, every crystal of over 24 atoms, and those with Pr, Nd or a noble gas.", "properties": {"work of separation": {"bar": "missed, with an error in a change of 1.18 J/m², against a bar of 0.45 and 1.44 for predicting no change", "least_change_taken_as_resolved": "1.45 J/m²"}, "contact potential": {"bar": "missed, with an error in a change of 0.41 eV, against a bar of 0.30 and 0.82 for predicting no change", "least_change_taken_as_resolved": "0.45 eV"}}}, "warnings": ["Nothing tests how far the two crystals would react in time, or whether this interface could be grown. Other faces, endings or oxygen contents can give very different values."], "caution": "Some of these results are doubtful; see the notes after them.", "substrate": {"formula": "Ni3Sn4", "space_group": "C2/m", "lattice_lengths_A": [12.135, 4.041, 5.201], "face": "(100)", "cells_in_the_ending": 1, "outer_planes_before_relaxing": "Ni, Sn at 0.8 Å, Sn at 2.0 Å, Ni at 2.5 Å", "on_the_relaxed_bare_face": "each element's outermost atom lies at a depth of 0.0 Å for Ni and 0.4 Å for Sn", "bare_work_function_eV": 4.38}, "film": {"formula": "LaRu2", "space_group": "Fd-3m", "lattice_lengths_A": [7.657, 7.657, 7.657], "face": "(100)", "cells_in_the_ending": 1, "outer_planes_before_relaxing": "Ru₂, La at 1.0 Å, Ru₂ at 1.9 Å, La at 2.9 Å", "on_the_relaxed_bare_face": "each element's outermost atom lies at a depth of 0.0 Å for La and 0.2 Å for Ru", "note": "The lattice lengths are the unstrained crystal's, and the bare levels the strained film's.", "bare_work_function_eV": 3.66}, "fit": "3 cells of LaRu₂(100) on 4 of Ni₃Sn₄(100), with [011] along [001], in 84.1 Å² and 119 atoms; the film is strained by −0.5% and −4.0% in the plane and +4.8% along its normal", "values": {"work_of_separation_J_per_m2": 2.93, "shortest_distance_across_A": 2.46, "contact_potential_eV": -0.72}, "standard_errors": {"work_of_separation_J_per_m2": 0.05, "shortest_distance_across_A": 0.01, "contact_potential_eV": 0.28}, "definitions": {"work_of_separation_J_per_m2": "The energy to part the interface into two relaxed slabs, with the film still strained.", "shortest_distance_across_A": "The shortest distance between an atom of the substrate and one of the film.", "contact_potential_eV": "The film's work function less the substrate's, on the bare faces that join.", "standard_errors": "Rough allowances for tied endings or joined cells, a field in a slab, charge in r²SCAN's bands or a semimetal's gap on the k-mesh. They aren't statistical, and leave out the method's own error."}, "search": ["the learned potential PET-MAD, with D3's dispersion, relaxed 126 placings of 9 pairs of endings, and has a work of separation of 3.33 J/m² for this one, against its own bare slabs", "Ni₃Sn₄ ends, before relaxing and in one cell of its face, in Ni, Sn at 0.8 Å, Sn at 2.0 Å, Ni at 2.5 Å", "LaRu₂ ends, before relaxing and in one cell of its face, in Ru₂, La at 1.0 Å, Ru₂ at 1.9 Å, La at 2.9 Å"], "other_endings": ["with LaRu₂ ending in Ru, La at 1.0 Å, Ru₂ at 1.9 Å, La at 2.9 Å (the cut goes through a plane of Ru₂, and leaves it partly filled, with Ru), the search's own cells rank 0.08 J/m² behind in the same DFT, and that pair was taken no further", "with LaRu₂ ending in La, Ru₂ at 1.0 Å, La at 1.9 Å, Ru₂ at 2.9 Å, the search's own cells rank 0.43 J/m² behind in the same DFT, and that pair was taken no further", "another pair of endings ties with the first, in this ranking or in the potential's alone, so its values could have come first"], "bonding": "shortest distance across 2.46 Å (Ru–Ni, the film's atom first); contacts within 1.17 times their covalent radii and 0.7 Å of both atoms' shortest: Ru–Ni 21.4 per nm² at 2.46–2.90 Å, La–Ni 5.9 per nm² at 2.54–2.98 Å, Ru–Sn 19.0 per nm² at 2.61–3.22 Å, La–Sn 2.4 per nm² at 3.12–3.18 Å", "structure": {"cell_A": [[0.0, 5.201, 0.0], [-16.162, 0.0, 0.0], [0.0, 0.0, 38.4]], "symbols": "Sn Sn Ni Ni Sn Sn Ni Sn Sn Ni Ni Sn Sn Ni Sn Sn Ni Ni Sn Sn Ni Sn Sn Ni Ni Sn Sn Ni Sn Sn Ni Ni Sn Sn Ni Sn Sn Ni Ni Sn Sn Ni Sn Sn Ni Ni Sn Sn Ni Sn Sn Ni Ni Sn Sn Ni La Ru Ru La Ru Ru La Ru Ru La Ru Ru La Ru Ru La Ru Ru La Ru Ru La Ru Ru La Ru Ru La Ru Ru La Ru Ru La Ru Ru La Ru Ru La Ru Ru La Ru Ru La Ru Ru La Ru Ru La Ru Ru La Ru Ru La Ru Ru La Ru Ru", "substrate_atoms": 56, "positions_from_the_learned_potential_A": [[-10.1, 0.59, 6.98], [-12.13, 3.58, 7.91], [-12.13, 1.03, 8.69], [-10.1, 4.71, 9.43], [-10.1, 2.15, 9.87], [-12.12, 4.99, 11.04], [-10.1, 3.62, 11.92], [-8.08, 2.24, 12.82], [-10.09, 5.14, 13.92], [-10.1, 2.56, 14.59], [-8.04, 1.08, 15.24], [-12.27, 3.66, 15.82], [-10.18, 1.07, 16.81], [-12.68, 4.98, 18.11], [-6.06, 0.59, 6.98], [-8.09, 3.58, 7.91], [-8.08, 1.03, 8.69], [-6.06, 4.71, 9.43], [-6.06, 2.15, 9.87], [-8.08, 4.99, 11.04], [-6.06, 3.62, 11.92], [-4.09, 2.24, 12.79], [-6.03, 5.14, 14.0], [-6.07, 2.59, 14.53], [-4.09, 1.11, 15.28], [-8.05, 3.76, 15.9], [-6.07, 1.73, 17.04], [-8.03, 0.09, 18.06], [-2.02, 0.59, 6.98], [-4.04, 3.58, 7.91], [-4.04, 1.03, 8.69], [-2.02, 4.71, 9.43], [-2.02, 2.15, 9.87], [-4.04, 4.99, 11.04], [-2.02, 3.62, 11.92], [-0.0, 2.21, 12.67], [-2.09, 5.14, 13.88], [-2.06, 2.55, 14.37], [-16.15, 0.97, 15.01], [-3.91, 3.79, 15.99], [-1.93, 1.43, 16.67], [-2.71, 4.86, 18.26], [-14.14, 0.59, 6.98], [-0.0, 3.58, 7.91], [-0.0, 1.03, 8.69], [-14.14, 4.71, 9.43], [-14.14, 2.15, 9.87], [-0.0, 4.99, 11.04], [-14.14, 3.62, 11.92], [-12.08, 2.23, 12.75], [-14.11, 5.12, 13.84], [-14.11, 2.49, 14.38], [-12.17, 1.02, 15.16], [-16.11, 3.53, 15.58], [-14.24, 1.26, 16.82], [-0.16, 5.06, 17.37], [-13.29, 2.54, 31.42], [-9.31, 5.13, 30.4], [-11.83, 5.14, 30.4], [-10.6, 2.54, 29.47], [-13.29, 3.81, 28.54], [-13.29, 1.26, 28.54], [-10.6, 5.15, 27.45], [-11.93, 2.54, 26.47], [-9.22, 2.55, 26.49], [-13.3, 5.15, 25.53], [-10.6, 1.23, 24.49], [-10.6, 3.85, 24.51], [-13.29, 2.57, 23.48], [-9.17, 0.06, 22.6], [-11.96, 0.07, 22.56], [-10.58, 2.79, 21.58], [-7.85, 3.89, 20.57], [-13.19, 1.23, 20.47], [-10.45, 0.25, 19.78], [-12.34, 2.46, 18.45], [-10.25, 3.59, 17.65], [-7.9, 2.54, 31.42], [-3.92, 5.13, 30.4], [-6.44, 5.14, 30.4], [-5.21, 2.54, 29.47], [-7.91, 3.81, 28.54], [-7.91, 1.26, 28.54], [-5.21, 5.15, 27.45], [-6.54, 2.54, 26.47], [-3.83, 2.55, 26.49], [-7.91, 5.15, 25.53], [-5.21, 1.23, 24.49], [-5.22, 3.85, 24.51], [-7.86, 2.52, 23.52], [-3.87, 5.01, 22.41], [-6.46, 4.98, 22.49], [-5.24, 2.26, 21.38], [-2.63, 3.78, 20.49], [-7.87, 1.21, 20.57], [-5.37, 4.69, 19.16], [-8.16, 2.62, 18.51], [-3.71, 2.35, 18.36], [-2.51, 2.54, 31.42], [-14.7, 5.13, 30.4], [-1.06, 5.14, 30.4], [-15.99, 2.54, 29.47], [-2.52, 3.81, 28.54], [-2.52, 1.26, 28.54], [-15.99, 5.15, 27.45], [-1.16, 2.54, 26.47], [-14.61, 2.55, 26.49], [-2.52, 5.15, 25.53], [-15.99, 1.23, 24.49], [-15.99, 3.85, 24.51], [-2.57, 2.52, 23.47], [-14.62, 0.04, 22.56], [-1.22, 0.07, 22.58], [-15.98, 2.87, 21.62], [-13.3, 3.96, 20.42], [-2.64, 1.16, 20.42], [-16.02, 0.46, 19.75], [-1.06, 3.01, 18.68], [-14.81, 3.27, 18.53]], "relaxed_positions_A": [[-10.1, 0.59, 6.98], [-12.13, 3.58, 7.91], [-12.13, 1.03, 8.69], [-10.1, 4.71, 9.43], [-10.1, 2.15, 9.87], [-12.12, 4.99, 11.04], [-10.1, 3.62, 11.92], [-8.08, 2.24, 12.82], [-10.1, 5.15, 13.91], [-10.11, 2.57, 14.59], [-8.05, 1.08, 15.25], [-12.29, 3.66, 15.84], [-10.21, 1.02, 16.83], [-12.63, 5.06, 18.09], [-6.06, 0.59, 6.98], [-8.09, 3.58, 7.91], [-8.08, 1.03, 8.69], [-6.06, 4.71, 9.43], [-6.06, 2.15, 9.87], [-8.08, 4.99, 11.04], [-6.06, 3.62, 11.92], [-4.08, 2.24, 12.78], [-6.03, 5.15, 14.0], [-6.06, 2.61, 14.5], [-4.09, 1.12, 15.28], [-8.05, 3.77, 15.88], [-6.05, 1.8, 17.02], [-8.02, 0.12, 18.06], [-2.02, 0.59, 6.98], [-4.04, 3.58, 7.91], [-4.04, 1.03, 8.69], [-2.02, 4.71, 9.43], [-2.02, 2.15, 9.87], [-4.04, 4.99, 11.04], [-2.02, 3.62, 11.92], [-0.01, 2.2, 12.67], [-2.08, 5.14, 13.9], [-2.06, 2.56, 14.36], [-16.14, 0.99, 15.04], [-3.92, 3.8, 15.99], [-1.93, 1.51, 16.69], [-2.73, 4.92, 18.27], [-14.14, 0.59, 6.98], [-0.0, 3.58, 7.91], [-0.0, 1.03, 8.69], [-14.14, 4.71, 9.43], [-14.14, 2.15, 9.87], [-0.0, 4.99, 11.04], [-14.14, 3.62, 11.92], [-12.09, 2.24, 12.76], [-14.11, 5.12, 13.85], [-14.12, 2.5, 14.36], [-12.17, 1.02, 15.17], [-16.09, 3.55, 15.6], [-14.26, 1.31, 16.87], [-0.2, 5.08, 17.38], [-13.31, 2.55, 31.49], [-9.33, 5.14, 30.47], [-11.85, 5.16, 30.46], [-10.62, 2.55, 29.53], [-13.31, 3.82, 28.6], [-13.31, 1.27, 28.61], [-10.62, 5.16, 27.51], [-11.95, 2.55, 26.54], [-9.24, 2.56, 26.56], [-13.32, 5.16, 25.6], [-10.62, 1.24, 24.56], [-10.62, 3.86, 24.58], [-13.3, 2.65, 23.55], [-9.17, 0.02, 22.65], [-11.98, 0.1, 22.58], [-10.57, 2.71, 21.65], [-7.84, 3.97, 20.57], [-13.19, 1.24, 20.45], [-10.41, 0.18, 19.82], [-12.31, 2.54, 18.5], [-10.2, 3.54, 17.63], [-7.92, 2.55, 31.49], [-3.94, 5.14, 30.47], [-6.46, 5.16, 30.46], [-5.23, 2.55, 29.53], [-7.92, 3.82, 28.6], [-7.92, 1.27, 28.61], [-5.23, 5.16, 27.51], [-6.56, 2.55, 26.54], [-3.85, 2.56, 26.56], [-7.93, 5.16, 25.6], [-5.23, 1.24, 24.56], [-5.24, 3.86, 24.58], [-7.88, 2.54, 23.59], [-3.87, 5.06, 22.42], [-6.43, 5.05, 22.56], [-5.26, 2.36, 21.47], [-2.64, 3.79, 20.46], [-7.84, 1.24, 20.57], [-5.38, 4.8, 19.22], [-8.11, 2.66, 18.52], [-3.68, 2.4, 18.41], [-2.53, 2.55, 31.49], [-14.71, 5.14, 30.47], [-1.07, 5.16, 30.46], [-16.01, 2.55, 29.53], [-2.54, 3.82, 28.6], [-2.54, 1.27, 28.61], [-16.01, 5.16, 27.51], [-1.18, 2.55, 26.54], [-14.63, 2.56, 26.56], [-2.54, 5.16, 25.6], [-16.0, 1.24, 24.56], [-16.01, 3.86, 24.58], [-2.58, 2.55, 23.54], [-14.59, 0.14, 22.63], [-1.26, 0.08, 22.64], [-15.98, 2.87, 21.69], [-13.22, 4.01, 20.39], [-2.67, 1.15, 20.43], [-16.0, 0.46, 19.83], [-1.04, 3.06, 18.67], [-14.79, 3.34, 18.54]], "largest_force_eV_per_A": 0.074}, "notes_on_the_results": {"warnings": ["The joined cell has rearranged, moving an atom of Ni in Ni₃Sn₄ by 1.4 Å and an atom of Ru in LaRu₂ by 1.6 Å, and another search could end elsewhere.", "The crystals have begun to react or mix, and the values include that. These atoms have lost at least half of their shortest bonds to their own crystal, and are bonded to the other: 1 Ru of LaRu₂ (from Ru to Sn).", "Alone, the slab of Ni₃Sn₄ has rearranged, moving an atom of Ni by 2.5 Å. Its bare levels are that slab's, and the work is measured against it.", "The method joins the film to the table's slab again only where under 0.5 J/m² of work is left, so this joined cell is the search's own, and may not be the lowest. A lower one would have a higher work, and could have another line-up and dipole.", "The comparison with measurements had each search's own bare slabs and joined cell, so it doesn't test a work that is found this way."]}, "run_times": ["structure search with the learned potential PET-MAD and D3 (119 atoms): 401 s on 16 vCPUs (AMD EPYC).", "r²SCAN+rVV10 relaxation of a slab in our DFT code, 8 runs (56 to 119 atoms): 143 to 1,698 s each on 16 vCPUs (Intel Xeon).", "r²SCAN+rVV10 single point of a slab in our DFT code, 7 runs (56 to 119 atoms): 70 to 510 s each on 16 vCPUs (Intel Xeon).", "r²SCAN+rVV10 single point of the table's slab in our DFT code (56 atoms): 63 s on 16 vCPUs (AMD EPYC)."]}